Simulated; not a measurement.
{"material": "Fm-3m Au(111) on Pm-3m TiTc(111)", "family": "joints between two conductors", "design": {"substrate": "TiTc", "film": "Au", "fit": 1}, "method": "One abrupt interface between two stoichiometric slabs in vacuum, at 0 K, with the film strained to the substrate. Indices are on the axes of each space group's standard setting. Each crystal was relaxed beforehand in r²SCAN+rVV10 in VASP. The learned potential PET-MAD ranked its faces and endings, and with D3 chose the arrangement, and but for magnetic metals and some other magnets set the film's thinning and inner displacements and each slab's far face, which DFT holds as they are. r²SCAN+rVV10 in our DFT code (PAW, 480 eV, dipole correction) relaxed up to 6 Å on each side of the interface, and the same atoms of each slab alone, for up to three pairs of endings. The values are those of the pair with the highest work of separation less the cost of its two cuts, which is the potential's less what the bare slabs gain in DFT.", "check_against_measurements": {"summary": "The works were compared with published values for 30 pairs. The 6 pairs of solid elements, whose values rest on estimated surface energies, were 0.27 J/m² off (root mean square), but the 24 of a metal on a carbide, nitride or boride, mostly measured as liquid drops and then raised by 28% (the median by which the solid metals' calculated surface energies exceed their liquids' measured surface tensions), were 1.3 J/m² too high on average, and their differences hardly beat predicting none (1.15 against 1.26 J/m²). The work functions of 41 faces, nearly all of elements, were 0.31 eV off, and 0.11 eV too low on average. Works between other compounds, and the distance, are unchecked. About a fifth of the library was added after this comparison: most of its magnets, ordered alloys and semimetals, every crystal of over 24 atoms, and those with Pr, Nd or a noble gas.", "properties": {"work of separation": {"bar": "missed, with an error in a change of 1.18 J/m², against a bar of 0.45 and 1.44 for predicting no change", "least_change_taken_as_resolved": "1.45 J/m²"}, "contact potential": {"bar": "missed, with an error in a change of 0.41 eV, against a bar of 0.30 and 0.82 for predicting no change", "least_change_taken_as_resolved": "0.45 eV"}}}, "warnings": ["Nothing tests how far the two crystals would react in time, or whether this interface could be grown. Other faces, endings or oxygen contents can give very different values."], "caution": "Some of these results are doubtful; see the notes after them.", "substrate": {"formula": "TiTc", "space_group": "Pm-3m", "lattice_lengths_A": [3.088, 3.088, 3.088], "face": "(111)", "cells_in_the_ending": 1, "outer_planes_before_relaxing": "Ti, Tc at 0.9 Å, Ti at 1.8 Å, Tc at 2.7 Å", "on_the_relaxed_bare_face": "each element's outermost atom lies at a depth of 0.0 Å for Ti and 0.8 Å for Tc", "bare_work_function_eV": 3.74}, "film": {"formula": "Au", "space_group": "Fm-3m", "lattice_lengths_A": [4.112, 4.112, 4.112], "face": "(111)", "cells_in_the_ending": 1, "outer_planes_before_relaxing": "Au, Au at 2.4 Å", "note": "The lattice lengths are the unstrained crystal's, and the bare levels the strained film's.", "bare_work_function_eV": 5.15}, "fit": "9 cells of Au(111) on 4 of TiTc(111), with [01-1] along [10-1], in 66.1 Å² and 101 atoms; the film is strained by +0.1% and +0.1% in the plane and −0.2% along its normal", "values": {"work_of_separation_J_per_m2": 3.58, "shortest_distance_across_A": 2.62, "contact_potential_eV": 1.42}, "standard_errors": {}, "definitions": {"work_of_separation_J_per_m2": "The energy to part the interface into two relaxed slabs, with the film still strained.", "shortest_distance_across_A": "The shortest distance between an atom of the substrate and one of the film.", "contact_potential_eV": "The film's work function less the substrate's, on the bare faces that join."}, "search": ["the learned potential PET-MAD, with D3's dispersion, relaxed 32 placings of 2 pairs of endings, and has a work of separation of 3.90 J/m² for this one", "TiTc ends, before relaxing and in one cell of its face, in Ti, Tc at 0.9 Å, Ti at 1.8 Å, Tc at 2.7 Å"], "other_endings": ["in the same DFT with TiTc ending in Tc, Ti at 0.9 Å, Tc at 1.8 Å, Ti at 2.7 Å, which ranks 0.29 J/m² behind: contact potential +0.85 eV and work of separation 3.25 J/m², with a bare work function of 4.30 eV for TiTc and Au–Tc nearest across (its joined cell's furthest atom, of Au, moved 0.95 Å)"], "bonding": "shortest distance across 2.62 Å (Au–Ti, the film's atom first); contacts within 1.17 times their covalent radii and 0.7 Å of both atoms' shortest: Au–Ti 33.3 per nm² at 2.62–2.91 Å, Au–Tc 18.2 per nm² at 2.81–3.08 Å", "structure": {"cell_A": [[8.734, 0.0, 0.0], [-4.367, 7.564, 0.0], [0.0, 0.0, 35.84]], "symbols": "Tc Ti Tc Ti Tc Ti Tc Ti Tc Ti Tc Ti Tc Ti Tc Ti Tc Ti Tc Ti Tc Ti Tc Ti Tc Ti Tc Ti Tc Ti Tc Ti Tc Ti Tc Ti Tc Ti Tc Ti Tc Ti Tc Ti Tc Ti Tc Ti Tc Ti Tc Ti Tc Ti Tc Ti Au Au Au Au Au Au Au Au Au Au Au Au Au Au Au Au Au Au Au Au Au Au Au Au Au Au Au Au Au Au Au Au Au Au Au Au Au Au Au Au Au Au Au Au Au", "substrate_atoms": 56, "positions_from_the_learned_potential_A": [[2.18, 1.25, 6.54], [4.37, 7.56, 7.2], [-0.0, 2.52, 7.88], [2.18, 1.26, 8.95], [-4.37, 7.56, 9.78], [-0.0, 2.52, 10.67], [2.18, 1.26, 11.57], [0.0, 0.0, 12.46], [-0.0, 2.53, 13.34], [2.19, 1.27, 14.23], [0.0, 0.0, 15.15], [-0.0, 2.56, 15.94], [2.17, 1.26, 16.91], [0.0, 0.01, 17.65], [-0.0, 5.03, 6.54], [6.55, 3.78, 7.2], [-2.18, 6.3, 7.88], [0.0, 5.04, 8.95], [-2.18, 3.78, 9.78], [-2.18, 6.3, 10.67], [-0.0, 5.04, 11.57], [-2.18, 3.78, 12.46], [-2.18, 6.3, 13.34], [0.0, 5.05, 14.25], [-2.18, 3.79, 15.17], [-2.16, 6.29, 15.95], [0.0, 5.05, 17.11], [6.43, 3.72, 17.69], [6.55, 1.25, 6.54], [0.0, 7.56, 7.2], [4.37, 2.52, 7.88], [6.55, 1.26, 8.95], [0.0, 7.56, 9.78], [4.37, 2.52, 10.67], [6.55, 1.26, 11.57], [4.37, -0.0, 12.46], [4.37, 2.52, 13.34], [6.54, 1.27, 14.23], [0.0, 7.56, 15.17], [4.37, 2.52, 15.96], [6.57, 1.25, 16.91], [4.37, 0.15, 17.69], [4.36, 5.03, 6.54], [2.18, 3.78, 7.2], [2.18, 6.3, 7.88], [4.37, 5.04, 8.95], [2.18, 3.78, 9.78], [2.18, 6.3, 10.67], [4.37, 5.04, 11.57], [2.18, 3.78, 12.46], [2.18, 6.3, 13.34], [4.37, 5.04, 14.23], [2.18, 3.79, 15.17], [2.16, 6.29, 15.95], [4.37, 5.07, 16.91], [2.31, 3.72, 17.69], [0.01, 5.05, 29.3], [-1.45, 4.21, 26.88], [0.01, 3.37, 24.52], [0.01, 5.05, 22.35], [-1.46, 4.21, 20.15], [5.83, 0.01, 29.3], [0.01, 6.73, 26.88], [1.46, 5.89, 24.52], [6.0, 0.03, 22.14], [0.0, 6.73, 20.15], [-1.45, 2.53, 29.3], [5.83, 1.69, 26.88], [7.28, 0.85, 24.52], [7.35, 2.37, 22.14], [5.94, 1.62, 19.59], [2.92, 5.05, 29.3], [1.46, 4.21, 26.88], [2.92, 3.37, 24.52], [3.02, 5.19, 22.14], [1.46, 4.21, 20.15], [0.01, 0.01, 29.3], [2.92, 6.73, 26.88], [4.37, 5.89, 24.52], [0.02, 0.01, 20.52], [2.29, 6.37, 18.65], [1.46, 2.53, 29.3], [0.01, 1.69, 26.88], [1.46, 0.85, 24.52], [1.39, 2.37, 22.14], [0.0, 2.41, 18.65], [-2.9, 5.05, 29.3], [4.38, 4.21, 26.88], [5.83, 3.37, 24.52], [5.72, 5.19, 22.14], [4.37, 4.34, 19.59], [2.92, 0.01, 29.3], [-2.9, 6.73, 26.88], [-1.45, 5.89, 24.52], [2.74, 0.03, 22.14], [-2.28, 6.37, 18.65], [4.38, 2.53, 29.3], [2.92, 1.69, 26.88], [4.37, 0.85, 24.52], [4.37, 2.53, 21.98], [2.79, 1.62, 19.59]], "relaxed_positions_A": [[2.18, 1.25, 6.54], [4.37, 7.56, 7.2], [-0.0, 2.52, 7.88], [2.18, 1.26, 8.95], [-4.37, 7.56, 9.78], [-0.0, 2.52, 10.67], [2.18, 1.26, 11.57], [0.0, 0.0, 12.46], [0.01, 2.52, 13.33], [2.2, 1.25, 14.2], [0.02, -0.01, 15.12], [0.02, 2.55, 15.94], [2.2, 1.25, 16.91], [0.04, -0.02, 17.61], [-0.0, 5.03, 6.54], [6.55, 3.78, 7.2], [-2.18, 6.3, 7.88], [0.0, 5.04, 8.95], [-2.18, 3.78, 9.78], [-2.18, 6.3, 10.67], [0.0, 5.04, 11.57], [-2.18, 3.78, 12.46], [-2.17, 6.29, 13.32], [0.02, 5.04, 14.24], [-2.16, 3.78, 15.15], [-2.13, 6.28, 15.94], [0.02, 5.03, 17.08], [6.43, 3.68, 17.69], [6.55, 1.25, 6.54], [0.0, 7.56, 7.2], [4.37, 2.52, 7.88], [6.55, 1.26, 8.95], [0.0, 7.56, 9.78], [4.37, 2.52, 10.67], [6.55, 1.26, 11.57], [4.37, 0.0, 12.46], [4.38, 2.52, 13.33], [6.56, 1.25, 14.2], [0.02, 7.55, 15.15], [4.38, 2.52, 15.95], [6.59, 1.24, 16.9], [4.4, 0.16, 17.69], [4.36, 5.03, 6.54], [2.18, 3.78, 7.2], [2.18, 6.3, 7.88], [4.37, 5.04, 8.95], [2.18, 3.78, 9.78], [2.18, 6.3, 10.67], [4.37, 5.04, 11.57], [2.18, 3.78, 12.46], [2.2, 6.3, 13.33], [4.38, 5.03, 14.2], [2.19, 3.78, 15.15], [2.17, 6.28, 15.94], [4.39, 5.04, 16.91], [2.34, 3.69, 17.69], [0.07, 5.01, 29.29], [-1.39, 4.17, 26.86], [0.06, 3.33, 24.5], [0.04, 5.02, 22.34], [-1.45, 4.19, 20.16], [5.89, -0.03, 29.29], [0.07, 6.69, 26.86], [1.52, 5.85, 24.5], [6.04, -0.01, 22.16], [0.02, 6.73, 20.16], [-1.39, 2.49, 29.29], [5.89, 1.65, 26.86], [7.34, 0.81, 24.5], [7.4, 2.35, 22.16], [5.96, 1.6, 19.62], [2.98, 5.01, 29.29], [1.52, 4.17, 26.86], [2.97, 3.33, 24.5], [3.05, 5.14, 22.16], [1.48, 4.19, 20.14], [0.07, -0.03, 29.29], [2.98, 6.69, 26.86], [4.43, 5.85, 24.5], [0.01, 0.0, 20.52], [2.3, 6.37, 18.65], [1.52, 2.49, 29.29], [0.07, 1.65, 26.86], [1.52, 0.81, 24.5], [1.45, 2.36, 22.16], [0.01, 2.39, 18.65], [-2.85, 5.01, 29.29], [4.43, 4.17, 26.86], [5.88, 3.33, 24.5], [5.77, 5.15, 22.19], [4.4, 4.37, 19.64], [2.98, -0.03, 29.29], [-2.85, 6.69, 26.86], [-1.39, 5.85, 24.5], [2.8, -0.0, 22.19], [-2.24, 6.34, 18.64], [4.43, 2.49, 29.29], [2.98, 1.65, 26.86], [4.43, 0.81, 24.5], [4.41, 2.5, 22.0], [2.79, 1.58, 19.64]], "largest_force_eV_per_A": 0.027}, "notes_on_the_results": {"warnings": ["The joined cell has rearranged, moving an atom of Au in Au by 1.6 Å, and another search could end elsewhere."]}, "run_times": ["structure search with the learned potential PET-MAD and D3 (101 atoms): 151 s on 16 vCPUs (AMD EPYC).", "r²SCAN+rVV10 relaxation of a slab in our DFT code, 5 runs (45 to 101 atoms): 65 to 598 s each on 16 vCPUs (AMD EPYC, Intel Xeon).", "r²SCAN+rVV10 single point of a slab in our DFT code, 5 runs (45 to 101 atoms): 45 to 248 s each on 16 vCPUs (AMD EPYC, Intel Xeon)."]}